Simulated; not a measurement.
{"formula": "PrDyCrN4", "space_group": "P2_1/m", "property": "Bader charges", "method": {"name": "r²SCAN, with Bader's analysis of the density", "program": "our DFT code", "known_error": "In our tests on ten compounds of lanthanides with 4f in the core, our DFT code's charge on the lanthanide was 0.03 to 0.08 e higher than VASP's, and no other element's differed by more."}, "notes": ["Sites are numbered by element in the order of the structure's list, and are given only where an element's atoms differ by 0.05 e or more.", "A Bader charge is not an oxidation state: in a salt it's usually smaller, and in an alloy it also counts how the atoms share the space.", "Our own script averages the atoms' charges, and gives any maximum of the density on a bond between two like atoms of a non-metal or metalloid to those atoms.", "The remaining notes are on the crystal's structure and ground state.", "Pr and Dy are calculated as trivalent, with their 4f electrons held in the core, so those moments and levels are left out. Their PAW files are pslibrary's, regenerated with an added f projector that was set by agreement with VASP.", "The gap in r²SCAN is typically 20 to 30% too narrow, by our tests."], "structure": {"cell": {"a": 5.554, "b": 5.474, "c": 6.846, "beta": 108.2}, "sites": [["Pr", "2e", 0.2197, 0.25, 0.4324], ["Dy", "2e", 0.2936, 0.25, 0.9607], ["Cr", "2e", 0.7388, 0.25, 0.8094], ["N", "2e", 0.9132, 0.25, 0.0603], ["N", "2e", 0.9374, 0.25, 0.6576], ["N", "4f", 0.4681, 0.5058, 0.2435]], "relaxed_in": "r²SCAN", "starting_structure": "a calculated one from the Alexandria database"}, "values": {"mean_charges_e": {"Pr": 2.06, "Dy": 1.99, "Cr": 1.73, "N": -1.44}, "charges_of_unlike_sites_e": {"N1": -1.37, "N2": -1.49, "N3": -1.46}, "mean_basin_volumes_Å3": {"Pr": 18.1, "Dy": 13.8, "Cr": 7.2, "N": 14.9}}, "ground_state": {"method": "r²SCAN", "program": "our DFT code", "energy_above_hull_meV_per_atom": 34, "magnetic_order_without_4f_moments": "none"}, "run_times": {"this_property": ["Our DFT code, r²SCAN single point with Bader charges (14 atoms, 200 k-points): 41 s on 4 vCPUs (Intel Xeon)."]}}